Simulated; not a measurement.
{"formula": "CdO", "space_group": "Fm-3m", "property": "relaxed structure and ground state", "method": {"name": "r²SCAN+rVV10", "program": "dft", "in_general": "The crystal is relaxed with density functional theory in a plane-wave PAW code, using r²SCAN+rVV10, with spin. That is r²SCAN, a meta-GGA functional, with the nonlocal rVV10 term for dispersion forces. DFT starts from a learned potential's guess (PET-MAD or PET-OMat) where that lies near the starting structure, and from the starting structure too where the guess goes far. A few collinear magnetic orders are tried wherever a moment survives, and the relaxation keeps the starting symmetry unless such an order lowers it. All this is at 0 K, for perfectly ordered crystals, without zero-point energy, spin–orbit coupling or a Hubbard U."}, "values": {"volume_Å3_per_atom": 12.87, "density_g_per_cm3": 8.28, "formation_energy_eV_per_atom": -1.313, "cohesive_energy_eV_per_atom": 3.4, "band_gap_eV": 0.08, "least_direct_gap_eV": 1.5, "magnetic_order": "none"}, "structure": {"cell": {"a": 4.687}, "sites": [["Cd", "4a", 0, 0, 0], ["O", "4b", 0.5, 0.5, 0.5]], "relaxed_in": "r²SCAN+rVV10", "starting_structure": "a measured one from the Crystallography Open Database", "before_relaxation": {"space_group": "Fm-3m", "cell": {"a": 4.696}, "sites": [["Cd", "4a", 0, 0, 0], ["O", "4b", 0.5, 0.5, 0.5]]}}, "measured": ["Measured at an unlisted temperature: a = 4.696 Å (Zhang, Physics and Chemistry of Minerals, 1999; COD 9006671). The relaxed volume is 0.6% smaller."], "notes_on_the_results": {"notes": ["Relaxed CdO: space group Fm-3m, 2 atoms in the primitive cell, 12.87 Å³ per atom, 8.28 g/cm³", "Neighbours: Cd has 6 O at 2.34 Å [CdO₆ octahedron]. O has 6 Cd at 2.34 Å. The shortest Cd–Cd distance is 3.31 Å.", "Formation energy: −1.313 eV per atom, from hcp Cd (space group P6_3/mmc) and O₂ molecules.", "Magnetism: no moments. No lower state came from starting with parallel spins.", "Band gap (r²SCAN+rVV10): 0.08 eV, indirect, from L to Γ. The least direct gap is 1.50 eV, at Γ."]}, "run_times": {"this_calculation": ["r²SCAN+rVV10 single point, 5 runs (2 atoms): from 4 s (9×9×9 k-mesh, light settings) to 17 s (7×7×7 k-mesh, spin-polarised) on 4 vCPUs (Intel Xeon), summing to 41 s.", "r²SCAN+rVV10 relaxation, 2 runs (2 atoms): 7 s (9×9×9 k-mesh, 4 steps) and 19 s (20×20×20 k-mesh, 3 steps) on 4 vCPUs (Intel Xeon).", "r²SCAN+rVV10 single point with band energies, 2 runs (2 atoms, 12×12×12 k-mesh): 4 s (bands at 5 k-points) and 8 s (bands at 256 k-points) on 4 vCPUs (Intel Xeon).", "Together these used 5.3 vCPU-minutes."]}}